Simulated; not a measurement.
{"material": "amorphous SiO₂/largely crystalline HfO₂ with an oxide layer of 50% Dy and 50% Zr, at 10.9×10¹⁴ cations/cm²", "family": "thinner and thicker dipole layers between amorphous silica and largely crystalline hafnia", "design": {"dopant": "Dy", "codopant": "Zr", "share": 50, "cations": 12}, "added_cations_1e14_per_cm2": {"Dy": 5.44, "Zr": 5.44}, "method": "Learned potentials made this structure. NEP89 quenched the two films, and PET-MAD relaxed them, and then, with every mass set to 25 u, melted the middle of the stack at 5000 K, held it at 3200 K for 4.5 ps, cooled it to 1400 K in 9 ps and then to 100 K, and relaxed it. r²SCAN in our DFT code at 500 eV (PAW, Γ point, dipole correction) then relaxed it for up to 12 steps, towards 0.12 eV/Å. Atoms tagged 0 stayed where the potentials put them, and those tagged 2 moved as one body. The undoped stacks' and crystalline oxides' values were calculated beforehand in our DFT code, with the same PAW files. A threshold shift is the vacuum step of a blank, which is the same stack with a layer of HfO₂, less this stack's. The learned potential is poor for open 4f shells, so it melted Y in place of Dy, and only the DFT relaxation tells the two apart. There Dy is trivalent, with its 4f electrons held in the core, so their levels are left out of the gap. The blank's layer has as many cations as this one. What HSE06 adds to the blank is taken from a blank with eight. No cell was tested for whether bonds still join the silica to the hafnia.", "check_against_measurements": "At this dose the method failed its check. With La, Al and Y, mean shifts from the blank were 0.37 V off, where predicting no shift gives 0.29, though the three came out in the measured order. From the stack with no layer, which wasn't the check's zero, they were 0.20 V off. The measured values were interpolated or scaled from other doses, and the other elements and quantities are unchecked at this one. Measured with Dy alone, in other stacks: about −0.25 V from a 1 nm cap, of which an unknown share reached the interface (Van Elshocht et al., Journal of Vacuum Science and Technology B 27, 209, 2009). No measured shift was compared for Zr.", "limits": "There is no silicon channel, gate metal or fixed charge, and the layer was put at the interface by hand. The potentials have no explicit long-range electrostatics. PET-MAD's energies favour large dipoles more than r²SCAN's do, so it probably exaggerates differences between layers. The slab's free faces can set its gap. The melt's height is fixed by an assumed volume for each oxide, which the added thickness mostly repeats.", "note": "This is one small glass. Its step scatters from glass to glass by 0.6 to 1.2 V, depending on the layer, so only the mean of many is a prediction. A state's shares are as our DFT code divides it among the atoms, and another division would give other shares.", "caution": "Some of these results are doubtful; see the notes after them.", "zero_of_the_shifts": "The blank only adds HfO₂ to HfO₂, which should shift nothing, yet its vacuum step lies 0.41 ± 0.05 V from that of the stack with no layer, for an unknown cause. So the zero of these shifts is unsure by about that much, and those from the blank were mostly more negative than the measured ones. This layer's mean shift is negative from the blank and positive from the stack with no layer, so the calculation doesn't show which way it moves a threshold.", "threshold_shift_of_all_cells_V": {"mean": -0.297, "standard_error": 0.068, "cells": 128, "mean_from_the_stack_with_no_layer": 0.113}, "r2SCAN": {"vacuum_step_hafnia_less_silica_eV": -1.263, "slab_gap_eV": 4.188, "highest_filled_state_shares": {"Si": 0.0, "O": 0.95, "Hf": 0.04, "Dy": 0.0, "Zr": 0.01}, "lowest_empty_state_shares": {"Si": 0.0, "O": 0.41, "Hf": 0.22, "Dy": 0.03, "Zr": 0.34}, "threshold_shift_V": -0.46, "largest_force_left_eV_per_angstrom": 0.055, "dopants": {"Dy": {"effective_coordination_number": 4.96, "oxygen_bond_angstrom": 2.257, "share_of_its_oxygens_on_Si": 0.37, "share_of_its_oxygens_on_Hf": 0.33}, "Zr": {"effective_coordination_number": 5.45, "oxygen_bond_angstrom": 2.102, "share_of_its_oxygens_on_Si": 0.07, "share_of_its_oxygens_on_Hf": 0.59}}, "Si_O_Si_bridges": 44, "oxygens_on_one_Si": 8, "O_O_bonds": 0}, "structure_from_the_learned_potentials": {"cell_angstrom": [10.5, 10.5, 31.0], "elements": "Si Si O O Si O O Si O Si Si Si O O O O Si Si O O O O Si O O O O O Si O Si O O O O O Si O Si O Si O O O O O O O O O Si O Si Si Si Si O Si O O O O O Si Si O O O O O O Si O O O O O O Hf O O O O O Hf O O Hf O Hf O O Hf O O O Hf Hf O Hf Hf O O Hf O O O O Hf Hf O Hf Hf Hf O O O O Hf O O O O O O O Hf O Hf Hf O O Hf O O O O Hf Hf Hf O Hf O O O Dy O O O O O Zr Dy Zr Zr Dy Dy Zr O O Zr Zr O Dy O Dy O O O O O O O O O O O", "tags": "100111101110010111010010101001011010100111000111111010001110000100111010112212212112222221111121121222211212222121211112221111112122212121211122111111111111111111111111111111111", "positions_angstrom": [[9.638, 2.142, 13.883], [10.06, 7.42, 6.586], [2.42, 7.739, 7.724], [3.646, 8.031, 10.023], [4.111, 10.417, 13.513], [0.799, 3.361, 9.882], [4.119, 4.507, 10.234], [6.4, 3.985, 7.132], [5.955, 9.424, 10.8], [2.843, 1.914, 11.87], [9.444, 9.678, 13.94], [7.18, 6.887, 6.28], [9.618, 8.591, 7.638], [5.684, 0.433, 13.486], [2.889, 2.609, 8.648], [0.756, 9.442, 10.209], [10.254, 3.417, 11.117], [7.668, 4.238, 9.93], [6.654, 5.325, 6.19], [8.878, 3.256, 10.27], [2.307, 5.9, 5.929], [6.117, 7.909, 5.549], [4.96, 3.734, 11.382], [0.992, 3.598, 7.122], [2.138, 3.25, 12.351], [8.722, 7.001, 5.72], [10.013, 7.354, 10.923], [6.251, 1.048, 8.696], [8.091, 9.01, 8.002], [4.373, 2.188, 11.357], [3.432, 8.661, 8.574], [2.059, 0.977, 10.849], [3.141, 1.242, 13.424], [0.709, 1.144, 8.57], [6.445, 3.693, 10.784], [4.889, 4.062, 7.702], [9.215, 6.125, 11.587], [2.571, 5.163, 8.403], [4.986, 8.916, 6.174], [4.508, 7.303, 12.458], [1.58, 0.162, 9.539], [2.028, 8.764, 17.461], [0.806, 8.001, 5.682], [0.138, 6.085, 7.347], [6.625, 2.439, 6.551], [9.112, 8.849, 15.259], [7.197, 1.095, 11.269], [8.464, 6.708, 12.905], [10.199, 4.88, 11.844], [8.016, 5.747, 10.526], [3.469, 8.183, 11.603], [2.778, 10.134, 8.567], [0.548, 8.452, 11.472], [1.266, 2.675, 8.457], [3.678, 4.028, 8.768], [6.469, 0.862, 7.071], [3.689, 9.704, 12.123], [7.146, 0.78, 12.853], [7.931, 1.917, 13.791], [7.447, 4.266, 8.331], [7.717, 10.283, 7.015], [4.834, 8.659, 7.78], [3.55, 8.438, 5.487], [6.751, 0.088, 10.024], [1.484, 5.181, 7.177], [7.299, 7.582, 7.765], [10.119, 2.322, 12.339], [8.024, 9.685, 9.466], [10.474, 9.106, 12.838], [5.354, 0.035, 6.146], [8.02, 9.886, 13.084], [2.321, 7.546, 6.109], [10.274, 0.889, 21.662], [8.062, 2.472, 19.699], [3.632, 4.353, 25.462], [6.078, 7.847, 25.509], [5.851, 2.24, 18.209], [6.397, 6.095, 23.697], [7.514, 0.848, 23.977], [8.162, 10.122, 19.556], [3.676, 6.092, 23.501], [10.365, 4.393, 21.59], [5.043, 7.862, 21.909], [8.931, 9.595, 23.5], [7.515, 4.346, 23.983], [8.885, 7.848, 25.458], [3.631, 0.848, 25.452], [2.266, 7.844, 23.979], [6.072, 0.843, 25.502], [1.215, 4.442, 20.068], [5.627, 2.853, 20.673], [9.983, 7.982, 18.149], [6.522, 0.906, 19.638], [5.408, 4.59, 17.699], [8.879, 0.85, 25.454], [4.932, 0.419, 20.74], [1.214, 8.054, 19.215], [10.179, 6.095, 25.086], [8.283, 7.848, 21.749], [2.266, 4.347, 23.983], [4.931, 9.593, 25.081], [6.396, 2.598, 23.695], [1.151, 9.596, 23.699], [6.559, 4.108, 19.326], [3.453, 0.699, 17.409], [6.076, 4.342, 25.513], [0.24, 9.356, 20.382], [8.925, 2.601, 23.501], [4.928, 6.094, 25.089], [2.262, 0.847, 23.982], [3.676, 2.603, 23.502], [8.931, 5.948, 21.346], [7.517, 7.845, 23.983], [3.824, 2.48, 21.326], [1.147, 6.095, 23.692], [0.109, 2.603, 19.944], [2.386, 7.842, 21.808], [6.015, 9.952, 18.158], [9.142, 2.612, 21.468], [8.883, 4.353, 25.459], [3.679, 9.593, 23.496], [1.146, 2.596, 23.692], [2.559, 0.858, 21.826], [8.144, 4.022, 17.662], [2.747, 4.332, 21.688], [10.447, 6.248, 19.897], [1.191, 0.774, 20.161], [2.607, 9.799, 19.701], [10.178, 9.595, 25.088], [3.842, 6.393, 21.384], [0.828, 7.843, 25.509], [0.822, 0.847, 25.51], [4.928, 2.596, 25.088], [5.061, 5.406, 20.081], [0.826, 4.343, 25.509], [7.789, 4.299, 21.845], [3.635, 7.846, 25.451], [3.838, 9.356, 21.391], [10.177, 2.596, 25.086], [8.978, 9.743, 21.357], [10.135, 0.627, 14.391], [9.229, 6.045, 18.012], [6.402, 9.594, 23.689], [8.925, 6.098, 23.5], [4.79, 2.791, 15.672], [1.619, 0.323, 16.393], [0.472, 0.865, 18.126], [2.413, 6.146, 19.65], [6.346, 7.592, 14.394], [7.697, 0.884, 21.808], [3.736, 9.464, 14.759], [1.061, 4.515, 16.1], [3.389, 3.574, 14.141], [4.116, 6.024, 18.295], [4.083, 9.285, 18.041], [8.223, 9.32, 17.444], [6.938, 2.994, 16.082], [8.028, 6.544, 15.081], [4.142, 7.91, 19.544], [4.897, 4.352, 12.845], [9.464, 2.447, 18.126], [3.86, 2.76, 17.412], [10.087, 3.21, 14.986], [4.216, 7.253, 14.752], [2.061, 2.622, 16.052], [6.637, 7.934, 12.252], [9.952, 5.844, 16.049], [2.802, 4.621, 17.547], [4.433, 7.496, 16.931], [2.495, 5.419, 14.979], [7.76, 7.119, 17.051], [1.938, 7.762, 11.944], [8.355, 1.259, 16.999], [2.682, 2.589, 19.666], [7.209, 4.857, 15.076], [0.233, 4.321, 18.08], [7.898, 5.697, 19.606]]}, "structure_after_r2SCAN": {"cell_angstrom": [10.5, 10.5, 31.0], "elements": "Si Si O O Si O O Si O Si Si Si O O O O Si Si O O O O Si O O O O O Si O Si O O O O O Si O Si O Si O O O O O O O O O Si O Si Si Si Si O Si O O O O O Si Si O O O O O O Si O O O O O O Hf O O O O O Hf O O Hf O Hf O O Hf O O O Hf Hf O Hf Hf O O Hf O O O O Hf Hf O Hf Hf Hf O O O O Hf O O O O O O O Hf O Hf Hf O O Hf O O O O Hf Hf Hf O Hf O O O Dy O O O O O Zr Dy Zr Zr Dy Dy Zr O O Zr Zr O Dy O Dy O O O O O O O O O O O", "tags": "100111101110010111010010101001011010100111000111111010001110000100111010112212212112222221111121121222211212222121211112221111112122212121211122111111111111111111111111111111111", "positions_angstrom": [[9.542, 2.031, 13.872], [10.06, 7.42, 6.586], [2.42, 7.739, 7.724], [3.638, 7.956, 9.968], [4.05, 10.335, 13.444], [0.783, 3.352, 9.876], [4.105, 4.504, 10.23], [6.4, 3.985, 7.132], [5.889, 9.411, 10.728], [2.777, 1.86, 11.846], [9.381, 9.566, 13.766], [7.18, 6.887, 6.28], [9.618, 8.591, 7.638], [5.612, 0.358, 13.424], [2.889, 2.609, 8.648], [0.739, 9.378, 10.092], [10.255, 3.391, 11.13], [7.649, 4.18, 9.925], [6.654, 5.325, 6.19], [8.877, 3.23, 10.273], [2.307, 5.9, 5.929], [6.117, 7.909, 5.549], [4.948, 3.71, 11.356], [0.992, 3.598, 7.122], [2.044, 3.191, 12.29], [8.722, 7.001, 5.72], [10.02, 7.255, 10.718], [6.251, 1.048, 8.696], [8.091, 9.01, 8.002], [4.314, 2.182, 11.385], [3.432, 8.661, 8.574], [2.01, 0.911, 10.836], [3.051, 1.141, 13.368], [0.709, 1.144, 8.57], [6.408, 3.595, 10.717], [4.889, 4.062, 7.702], [9.21, 6.104, 11.495], [2.571, 5.163, 8.403], [4.986, 8.916, 6.174], [4.465, 7.179, 12.305], [1.555, 0.132, 9.504], [1.986, 8.691, 17.125], [0.806, 8.001, 5.682], [0.138, 6.085, 7.347], [6.625, 2.439, 6.551], [9.066, 8.717, 15.063], [7.142, 1.074, 11.232], [8.508, 6.789, 12.772], [10.176, 4.866, 11.828], [7.946, 5.695, 10.528], [3.414, 8.091, 11.53], [2.778, 10.134, 8.567], [0.514, 8.363, 11.321], [1.266, 2.675, 8.457], [3.678, 4.028, 8.768], [6.469, 0.862, 7.071], [3.636, 9.602, 12.066], [7.07, 0.691, 12.793], [7.854, 1.808, 13.744], [7.447, 4.266, 8.331], [7.717, 10.283, 7.015], [4.834, 8.659, 7.78], [3.55, 8.438, 5.487], [6.719, 0.069, 9.997], [1.484, 5.181, 7.177], [7.299, 7.582, 7.765], [10.06, 2.318, 12.361], [8.011, 9.669, 9.47], [10.413, 9.035, 12.657], [5.354, 0.035, 6.146], [7.95, 9.802, 12.948], [2.321, 7.546, 6.109], [10.242, 0.846, 21.304], [8.048, 2.404, 19.353], [3.593, 4.291, 25.099], [6.038, 7.786, 25.147], [5.797, 2.197, 17.938], [6.358, 6.034, 23.335], [7.475, 0.786, 23.615], [8.14, 10.065, 19.242], [3.637, 6.03, 23.139], [10.341, 4.32, 21.262], [5.004, 7.815, 21.57], [8.892, 9.533, 23.138], [7.475, 4.285, 23.621], [8.846, 7.786, 25.096], [3.592, 0.786, 25.09], [2.226, 7.783, 23.617], [6.033, 0.781, 25.14], [1.206, 4.388, 19.76], [5.62, 2.813, 20.376], [9.95, 7.936, 17.864], [6.507, 0.863, 19.352], [5.457, 4.574, 17.375], [8.839, 0.788, 25.091], [4.894, 0.41, 20.466], [1.206, 7.999, 18.9], [10.14, 6.033, 24.724], [8.259, 7.792, 21.4], [2.226, 4.285, 23.621], [4.891, 9.532, 24.718], [6.357, 2.536, 23.333], [1.112, 9.534, 23.337], [6.561, 4.067, 19.03], [3.416, 0.628, 17.081], [6.037, 4.281, 25.15], [0.224, 9.315, 20.04], [8.885, 2.539, 23.139], [4.889, 6.032, 24.726], [2.223, 0.786, 23.619], [3.636, 2.542, 23.14], [8.921, 5.9, 21.015], [7.478, 7.783, 23.62], [3.825, 2.374, 20.988], [1.107, 6.033, 23.33], [0.101, 2.553, 19.571], [2.346, 7.796, 21.437], [5.965, 9.9, 17.895], [9.126, 2.564, 21.104], [8.844, 4.291, 25.096], [3.639, 9.531, 23.134], [1.106, 2.534, 23.329], [2.503, 0.783, 21.472], [8.136, 3.976, 17.38], [2.708, 4.255, 21.334], [10.453, 6.213, 19.612], [1.16, 0.719, 19.8], [2.589, 9.759, 19.333], [10.138, 9.533, 24.726], [3.818, 6.345, 21.043], [0.788, 7.782, 25.146], [0.782, 0.786, 25.148], [4.888, 2.534, 24.726], [5.056, 5.355, 19.77], [0.786, 4.282, 25.147], [7.763, 4.244, 21.485], [3.595, 7.784, 25.089], [3.8, 9.303, 21.03], [10.137, 2.534, 24.724], [8.968, 9.686, 21.013], [10.078, 0.5, 14.253], [9.218, 6.002, 17.732], [6.362, 9.532, 23.327], [8.885, 6.036, 23.138], [4.759, 2.699, 15.445], [1.598, 0.226, 16.045], [0.443, 0.785, 17.764], [2.401, 6.084, 19.321], [6.293, 7.507, 14.174], [7.661, 0.822, 21.455], [3.661, 9.373, 14.676], [1.048, 4.464, 15.902], [3.376, 3.553, 14.017], [4.121, 5.949, 17.998], [4.056, 9.217, 17.688], [8.165, 9.253, 17.182], [6.88, 2.969, 15.83], [8.002, 6.484, 14.866], [4.096, 7.858, 19.226], [4.916, 4.383, 12.788], [9.44, 2.374, 17.73], [3.819, 2.644, 17.19], [9.932, 3.011, 15.081], [4.155, 7.136, 14.548], [2.023, 2.59, 15.781], [6.579, 7.803, 12.055], [9.929, 5.782, 15.763], [2.808, 4.519, 17.302], [4.458, 7.424, 16.663], [2.508, 5.405, 14.798], [7.715, 7.042, 16.816], [1.884, 7.673, 11.844], [8.256, 1.162, 16.738], [2.704, 2.483, 19.311], [7.265, 4.761, 14.732], [0.227, 4.321, 17.8], [7.889, 5.656, 19.3]]}, "notes_on_the_results": {"known_limit": "Where our DFT code holds a lanthanide's 4f shell in the core, it uses pslibrary's PAW files with an added f projector. That projector was set by agreement with VASP, so a repeat in VASP isn't wholly independent. "}, "run_times": ["melt and quench of 2 cells with the learned potential PET-MAD, 64 runs (177 atoms): 2,281 to 5,021 s each on 4 vCPUs (AMD EPYC, Intel Xeon).", "r²SCAN relaxation in our DFT code, 128 runs (177 atoms): 111 to 1,542 s each on 16 vCPUs (AMD EPYC, Intel Xeon).", "HSE06 single point in our DFT code, 4 runs (177 atoms): 526 to 774 s each on 16 vCPUs (AMD EPYC)."]}